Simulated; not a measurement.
{"stack_from_the_bottom_up": "Cu(111) | 1 atomic plane of Mo(110) | Cu(111)", "subject": "The electrical resistance and the adhesion of a thin crystalline layer between two conductors, as at the floor of a via in a chip's wiring.", "series": ["Conductors on both sides of 1 atomic plane of Mo(110) (what changes is the conductor, and with it the match of the lattices)", "Films of Mo(110) between two crystals of Cu(111) (what changes is the film's thickness)"], "method": {"structure": "Plane-wave PAW r²SCAN in our DFT code, at 0 K, with a smooth cutoff centred on 450 eV and no spin–orbit coupling. The slab has 108 atoms and 56 Å², with vacuum beyond it and a dipole correction. Its crystals share one plane lattice, at which each bulk was relaxed along the normal. Each lead's outer planes keep that bulk's spacing, and the upper ones move as one block. The rest was relaxed with 14 k-points in the plane and 0.2 eV of Gaussian smearing, without spin.", "search": "The learned potentials PET-MAD-XS and PET-MAD proposed forms, in 360 relaxations and short anneals. Those varied each crystal's translation and twin, and the number of each lead's atoms at its face (by whole formula units), which come from or go to its bulk. 2 of 2 independent searches ended within 0.01 J/m² of PET-MAD's lowest. r²SCAN relaxed 6 forms, and the lowest that kept both leads' crystals whole is given. The faces, their terminations and orientation, and the repeat were chosen, and not searched. The interfaces were kept sharp, so mixing and reaction weren't tried.", "resistance": "Landauer transmission at zero bias between two semi-infinite perfect crystals, from plane-wave PAW DFT in our DFT code, in r²SCAN, PBEsol and LAK (the meta-GGA of Lebeda, Aschebrock and Kümmel), all on one structure. The junction's potential comes from a slab of 208 atoms, with about 15 Å or more of each crystal, k-points that span 38 Å or more, a Gaussian smearing of 0.1 eV and no search for lower electronic states. Each crystal's potential comes from a bulk run of its own. The plane waves fade out smoothly around 450 eV in r²SCAN, 360 eV in PBEsol and 570 eV in LAK. The conductance per area, G, is averaged over the electrons' energies at 300 K, with the atoms at rest, and is summed over 90 inequivalent k-points in r²SCAN, on a fixed mesh of 22×8. With G₁ and G₂ the perfect crystals' ballistic conductances, the specific resistance is 1/G − (1/G₁ + 1/G₂)/2, a formula that takes the arriving electrons' directions to be randomised. 1 fΩ m² is 10⁻¹⁵ Ω m².", "adhesion": "The work of adhesion parts two materials. A bare lead is left with a perfect, pure face, for which any atoms come from or go to its bulk, and a film stays on its other side. The stack has the same layers from both ends, so only its upper side was parted. Each half keeps the stack's plane lattice, and was shaken and relaxed by r²SCAN, with no search for reconstructions. The energies are single points with 32 k-points and 0.15 eV of smearing, extrapolated to none, each with a search for lower electronic states, which tries other magnetic orders in r²SCAN only. PBEsol and RPBE use r²SCAN's structures, scaled evenly to their own mean volume of the two leads."}, "checks_and_errors": {"resistance": "This method missed its lab check. On sharp joins of 27 pairs of elemental metals, the main method differed from the resistances measured in cold, mostly sputtered multilayers by a factor of 1.8 on average, with 16 too high, and several off by over threefold. A magnet counted by a quarter of the sum of its two spins' resistances. Without the 4 pairs that mix most in those samples the mean factor was 1.6. Where two pairs' measurements differ by over 75%, it ordered them rightly 83% of the time. Through a layer of h-BN it was many orders of magnitude under the one measurement, whose transferred sheet may not have been in clean contact. We found no usable measurement for a conducting liner, a residue or a compound's join. As a second code, SIESTA with TBtrans repeated 88 of our smaller junctions in PBEsol, on the same structures and by the same formula. Of those, 53 had a liner or residue, and 81 were drawn at random. It gave no result on 2 more. It hadn't finished 2 more. Our DFT code's whole resistance differed from SIESTA's by a median 1.9%, and by at most 17%.", "adhesion": "Works of adhesion missed our lab check, on 12 similar pairs, nearly all with Cu. Clean cells at 0 K differed from the measurements, most of which were made hot, by 99% of their size on average (10 too high).", "our_tests_of_these_stacks": "In 12 stacks, longer leads with refined k-points moved the resistance by under 4%, but by 9% through graphene. In eight, denser k-points moved the work by under 1%. Relaxing 4 Å more of each lead moved the work by up to 3%, and the resistance by up to 4% in six joins and by 5, 9 and 21% through three crystalline films. In 11 such stacks drawn at random, a search of twice the effort from another seed found a form over 0.01 J/m² lower once, by 0.08 J/m². The match matters more: Mo(001) | TiN(001) | Mo(001) had about three times the resistance and twice the adhesion with Mo[100] along TiN[110], atom for atom, as with their cube axes aligned, at 8:9 cells.", "limits": "The film has no vacancies or grain boundaries, and its atoms are at rest, so it lacks a real film's own resistivity, and its resistance needn't rise with its thickness. A real liner is often amorphous, off its formula or oxidised. A small repeat has no widely spaced misfit dislocations, and fixes the crystals' orientation and strain."}, "layers_in_r²SCAN": {"lower Cu": {"crystal": "fcc", "surface_cells": 10, "principal_strains_in_the_plane_percent": [0.6, -0.1], "strain_along_the_normal_percent": -0.2}, "Mo": {"crystal": "bcc", "surface_cells": 8, "principal_strains_in_the_plane_percent": [0.2, -1.1], "height_from_its_lowest_atom_to_its_highest_A": 0.01, "mean_and_largest_distance_of_an_atom_from_its_crystal's_site_A": [0.19, 0.24], "least_angle_between_its_closest_rows_and_those_of_the_crystal_below_deg": 6}, "upper Cu": {"crystal": "fcc", "surface_cells": 10, "principal_strains_in_the_plane_percent": [0.6, -0.1], "strain_along_the_normal_percent": -0.2, "least_angle_between_its_closest_rows_and_those_of_the_crystal_below_deg": 6, "orientation": "the lower lead's"}, "atoms_added_to_the_lower_and_the_upper_lead's_perfect_face": [0, 0]}, "resistance": {"by_method": {"r²SCAN": {"specific_resistance_fOhm_m2": 0.566, "conductance_per_fOhm_m2": 0.6817, "perfect_crystal's_ballistic_conductance_per_fOhm_m2": 1.11, "percent_of_channels_reflected": 38.6, "change_in_the_resistance_on_every_other_k_point_percent": -4.1}, "PBEsol": {"specific_resistance_fOhm_m2": 0.572, "conductance_per_fOhm_m2": 0.6786, "perfect_crystal's_ballistic_conductance_per_fOhm_m2": 1.11, "percent_of_channels_reflected": 38.8, "change_in_the_resistance_on_every_other_k_point_percent": -2.2}, "LAK": {"specific_resistance_fOhm_m2": 0.561, "conductance_per_fOhm_m2": 0.6843, "perfect_crystal's_ballistic_conductance_per_fOhm_m2": 1.11, "percent_of_channels_reflected": 38.4, "change_in_the_resistance_on_every_other_k_point_percent": -4.2}}, "range_across_methods_as_percent_of_their_mean": 1.9, "what_it_adds_to_a_via_of_10_by_10_nm_in_r²SCAN_ohm": 5.66}, "adhesion": {"Mo | upper Cu": {"work_of_adhesion_J_m2": {"r²SCAN": 3.84, "PBEsol": 4.08, "RPBE": 3.08}, "work_functions_of_the_parted_faces_in_r²SCAN_eV": {"lower half": 5.2, "upper half": 4.84}}}, "the_last_work_in_two_codes_by_r²SCAN_on_the_relaxation's_k_points_J_m2": {"VASP": 3.82, "our DFT code": 3.83}, "other_low_forms": [{"upper_lead's_orientation": "turned by 180° about the normal from the given form's", "r²SCAN_energy_over_the_given_form_J_m2": 0.02, "r²SCAN_specific_resistance_fOhm_m2": 0.6}], "bonds_and_charges_in_r²SCAN": {"lower Cu | Mo": {"spacing_of_the_two_first_layers_A": 2.24, "their_ranges_of_heights_A": [0.14, 0.01], "pairs_of_the_two_materials": {"Cu-Mo": {"shortest_A": 2.63, "within_3.32_A": {"per_nm2": 50.3, "mean_A": 2.78}}}, "atoms_at_the_interface": {"lower Cu": {"Cu": {"atoms": 10, "mean_bader_charge_e": -0.11}}, "Mo": {"Mo": {"atoms": 8, "mean_bader_charge_e": 0.3}}}}, "Mo | upper Cu": {"spacing_of_the_two_first_layers_A": 2.24, "their_ranges_of_heights_A": [0.01, 0.14], "pairs_of_the_two_materials": {"Mo-Cu": {"shortest_A": 2.63, "within_3.32_A": {"per_nm2": 50.3, "mean_A": 2.78}}}, "atoms_at_the_interface": {"Mo": {"Mo": {"atoms": 8, "mean_bader_charge_e": 0.3}}, "upper Cu": {"Cu": {"atoms": 10, "mean_bader_charge_e": -0.11}}}}, "the leads' deeper relaxed planes": {"lower Cu": {"Cu": {"atoms": 20, "mean_bader_charge_e": 0.0}}, "upper Cu": {"Cu": {"atoms": 20, "mean_bader_charge_e": 0.0}}}, "net_bader_charge_e_per_nm2": {"lower Cu": -2.1, "Mo": 4.3, "upper Cu": -2.1}}, "structure": {"about": "The relaxed slab. Its first 20 atoms and its next 20 are perfect crystal, which the lower and the upper lead continue.", "cell_A": [[4.4048, 0.0, 0.0], [0.0, 12.6289, 0.0], [0.0, 0.0, 35.0]], "atoms_A": [["Cu", 2.969, 5.052, 8.561], ["Cu", 0.767, 6.314, 8.561], ["Cu", 2.969, 7.577, 8.561], ["Cu", 0.767, 8.84, 8.561], ["Cu", 2.969, 10.103, 8.561], ["Cu", 0.767, 11.366, 8.561], ["Cu", 2.969, 0.0, 8.561], ["Cu", 0.767, 1.263, 8.561], ["Cu", 2.969, 2.526, 8.561], ["Cu", 0.767, 3.789, 8.561], ["Cu", 3.712, 6.314, 6.5], ["Cu", 1.509, 7.577, 6.5], ["Cu", 3.712, 8.84, 6.5], ["Cu", 1.509, 10.103, 6.5], ["Cu", 3.712, 11.366, 6.5], ["Cu", 1.509, 0.0, 6.5], ["Cu", 3.712, 1.263, 6.5], ["Cu", 1.509, 2.526, 6.5], ["Cu", 3.712, 3.789, 6.5], ["Cu", 1.509, 5.052, 6.5], ["Cu", 0.769, 11.364, 25.445], ["Cu", 2.971, -0.002, 25.445], ["Cu", 0.769, 1.261, 25.445], ["Cu", 2.971, 2.524, 25.445], ["Cu", 0.769, 3.787, 25.445], ["Cu", 2.971, 5.05, 25.445], ["Cu", 0.769, 6.313, 25.445], ["Cu", 2.971, 7.576, 25.445], ["Cu", 0.769, 8.839, 25.445], ["Cu", 2.971, 10.101, 25.445], ["Cu", 0.026, 10.101, 27.506], ["Cu", 2.229, 11.364, 27.506], ["Cu", 0.026, -0.002, 27.506], ["Cu", 2.229, 1.261, 27.506], ["Cu", 0.026, 2.524, 27.506], ["Cu", 2.229, 3.787, 27.506], ["Cu", 0.026, 5.05, 27.506], ["Cu", 2.229, 6.313, 27.506], ["Cu", 0.026, 7.576, 27.506], ["Cu", 2.229, 8.839, 27.506], ["Cu", 0.946, 1.246, 14.831], ["Cu", 3.153, 2.537, 14.835], ["Cu", 0.881, 3.808, 14.744], ["Cu", 2.971, 5.044, 14.697], ["Cu", 0.659, 6.285, 14.722], ["Cu", 2.796, 7.556, 14.817], ["Cu", 0.589, 8.856, 14.821], ["Cu", 2.852, 10.13, 14.73], ["Cu", 0.757, 11.372, 14.697], ["Cu", 3.074, 12.608, 14.736], ["Cu", 1.557, 2.523, 12.712], ["Cu", 3.732, 3.79, 12.68], ["Cu", 1.488, 5.065, 12.652], ["Cu", 3.657, 6.332, 12.661], ["Cu", 1.443, 7.586, 12.696], ["Cu", 3.644, 8.831, 12.699], ["Cu", 1.453, 10.085, 12.664], ["Cu", 3.687, 11.35, 12.652], ["Cu", 1.527, -0.004, 12.678], ["Cu", 3.759, 1.265, 12.712], ["Cu", 2.239, 3.785, 10.62], ["Cu", 0.024, 5.054, 10.607], ["Cu", 2.221, 6.321, 10.606], ["Cu", 0.02, 7.58, 10.614], ["Cu", 2.223, 8.835, 10.614], ["Cu", 0.019, 10.093, 10.607], ["Cu", 2.226, 11.36, 10.607], ["Cu", 0.036, -0.001, 10.62], ["Cu", 2.248, 1.263, 10.629], ["Cu", 0.046, 2.522, 10.629], ["Mo", 3.84, 1.058, 17.01], ["Mo", 1.758, 12.215, 17.009], ["Mo", 4.195, 10.489, 16.996], ["Mo", 2.106, 9.017, 16.996], ["Mo", 4.303, 7.371, 16.996], ["Mo", 1.979, 5.897, 16.997], ["Mo", 3.95, 4.177, 17.009], ["Mo", 1.633, 2.704, 17.01], ["Cu", 3.148, 2.54, 19.185], ["Cu", 0.885, 3.815, 19.277], ["Cu", 2.98, 5.056, 19.31], ["Cu", 0.664, 6.293, 19.271], ["Cu", 2.792, 7.56, 19.175], ["Cu", 0.585, 8.851, 19.171], ["Cu", 2.857, 10.122, 19.262], ["Cu", 0.766, 11.357, 19.309], ["Cu", 3.079, 12.599, 19.283], ["Cu", 0.942, 1.24, 19.189], ["Cu", 2.295, 1.27, 21.31], ["Cu", 0.094, 2.514, 21.308], ["Cu", 2.285, 3.768, 21.343], ["Cu", 0.051, 5.033, 21.356], ["Cu", 2.212, 6.308, 21.329], ["Cu", 4.385, 7.576, 21.296], ["Cu", 2.181, 8.835, 21.293], ["Cu", 0.005, 10.102, 21.325], ["Cu", 2.249, 11.377, 21.353], ["Cu", 0.081, 0.015, 21.345], ["Cu", 1.517, 0.008, 23.4], ["Cu", 3.718, 1.267, 23.392], ["Cu", 1.515, 2.521, 23.392], ["Cu", 3.72, 3.78, 23.4], ["Cu", 1.512, 5.046, 23.4], ["Cu", 3.703, 6.315, 23.387], ["Cu", 1.49, 7.579, 23.378], ["Cu", 3.692, 8.838, 23.377], ["Cu", 1.499, 10.101, 23.385], ["Cu", 3.713, 11.369, 23.398]]}, "run_times": ["r²SCAN relaxation of a bulk crystal, in our DFT code, 2 runs (1 atoms): 4 to 5 s each on 8 vCPUs (AMD EPYC).", "r²SCAN relaxation of the bulk crystals on their common plane lattice, in our DFT code (1 atoms): 57 s on 16 vCPUs (AMD EPYC 9755).", "search for the stack's forms with the learned potentials PET-MAD-XS and PET-MAD, 2 runs (108 atoms): 452 to 626 s each on 16 vCPUs (AMD EPYC, Intel Xeon).", "r²SCAN relaxation of the stack, in our DFT code, 6 runs (106 to 108 atoms): 330 to 3,384 s each on 16 vCPUs (AMD EPYC, AMD EPYC 9755, Intel Xeon, Intel Xeon Platinum 8259CL).", "r²SCAN single point of a strained bulk crystal, in our DFT code (1 atoms): 48 s on 16 vCPUs (Intel Xeon 6975P-C).", "r²SCAN single point, in our DFT code, 2 runs (108 atoms): 52 to 56 s each on one H100.", "r²SCAN relaxation of one of the parted halves, in our DFT code, 2 runs (50 to 58 atoms): 165 to 185 s each on 16 vCPUs (Intel Xeon 6975P-C, Intel Xeon Platinum 8259CL).", "r²SCAN single point, in our DFT code, 2 runs (50 to 58 atoms): 1,615 to 1,741 s each on 16 vCPUs (Intel Xeon).", "PBEsol relaxation of a bulk crystal, in our DFT code (1 atoms): 5 s on 8 vCPUs (AMD EPYC).", "PBEsol single point, in our DFT code, 2 runs (50 to 58 atoms): 273 to 345 s each on 16 vCPUs (AMD EPYC 9755, Intel Xeon).", "RPBE relaxation of a bulk crystal, in our DFT code (1 atoms): 5 s on 8 vCPUs (AMD EPYC).", "RPBE single point, in our DFT code, 2 runs (50 to 58 atoms): 201 to 839 s each on 16 vCPUs (AMD EPYC, Intel Xeon Platinum 8488C).", "PBEsol single point, in our DFT code (108 atoms): 26 s on one H100.", "RPBE single point, in our DFT code (108 atoms): 32 s on one H100.", "r²SCAN transmission in our DFT code, 2 runs (208 atoms): 89 s each on one H100.", "PBEsol transmission in our DFT code (208 atoms): 74 s on one H100.", "LAK transmission in our DFT code (208 atoms): 141 s on one H100."]}